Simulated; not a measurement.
{"formula": "LaNi2Cu", "space_group": "R3m", "property": "optical response and colour of a metal", "method": {"name": "r²SCAN", "program": "dft", "known_error": "In our tests on 21 metals, its reflectance near 633 nm missed the measured one by 4 percentage points in the median, but by 19 to 28 in copper, TiN and AuAl₂, and in an earlier test by 38 in VN."}, "notes": ["The spectrum is that of independent particles, without local fields or spin–orbit coupling. The free electrons' damping isn't calculated, but taken as 0.1 eV. The transitions between bands are smeared by 0.1 eV, and their lifetimes, which would smooth peaks and dips, are left out.", "A reflectance is a flat surface's at normal incidence, and the colour is that of its mirror reflection in daylight. They and ε are means over polarisations. The film is free-standing and has that mean ε, and the sunlight is AM1.5G. The sphere is far smaller than the wavelength, and a value for a range is a mean over photon energy. The dip is the lowest clear local minimum from 390 to 750 nm, and its place is only rough.", "r²SCAN puts the filled d bands of Cu too high, so any transitions from them begin too low, in a true metal by some tenths of an eV. r²SCAN misplaces the f levels of La, so the transitions from or to them are unreliable.", "The lowest plasmon is taken as the first energy at which ε₁ rises through zero with an ε₂ under 2, or under 5 if that zero is sharp. The strongest peak of energy loss can lie far higher. Over 8 eV ε₁ often grazes zero, so the plasmon can be many eV wide, and another zero could have counted. Its energy hasn't been tested against measurement."], "caution": "The crystal's structure or ground state is in some doubt; see the notes after the results.", "structure": {"cell": {"a": 4.11, "c": 14.366}, "sites": [["La", "3a", 0, 0, 0], ["Ni", "3a", 0, 0, 0.1926], ["Ni", "3a", 0, 0, 0.5064], ["Cu", "3a", 0, 0, 0.8054]], "relaxed_in": "r²SCAN", "starting_structure": "a calculated one from the Alexandria database"}, "values": {"unscreened_plasma_energy_of_free_electrons_eV": 4.12, "least_unscreened_plasma_energy_over_polarisations_eV": 3.0, "polarisation_of_plasmon_and_onset": "across c", "lowest_plasmon_eV": 8.91, "interband_onset_eV": null, "reflectance_percent": {"450 nm": 56, "550 nm": 56, "633 nm": 53, "650 nm": 53}, "permittivity_at_633_nm": {"ε1": 1.6, "ε2": 19}, "dip_in_reflectance": {"wavelength_nm": 660, "reflectance_percent": 53}, "interband_ε2": {"0.5 eV": 55, "0.75 eV": 52, "1 eV": 28, "1.25 eV": 23, "1.5 eV": 22, "2 eV": 20, "3 eV": 13, "5 eV": 5.4}, "colour_CIELAB": {"L*": 79, "a*": -2, "b*": -1, "C*": 2}, "sunlight_absorbed_by_an_opaque_piece_percent": 41, "daylight_through_a_10_nm_film_percent": 24, "width_of_hyperbolic_range_eV": 0.0, "absorption_of_a_small_sphere_in_water_um2_per_um3": {"400 to 700 nm": 16, "700 to 1350 nm": 5.4}, "mean_interband_ε2_from_800_to_2500_nm": 34}, "ground_state": {"method": "r²SCAN", "program": "dft", "energy_above_hull_meV_per_atom": 55, "magnetic_order": "none"}, "notes_on_the_results": {"notes": ["The free electrons' plasma energy is 4.12 eV (4.6 across c and 3.0 along c). The plasmon is given for light polarised across c, where the crystal conducts best. With the transitions between bands, the lowest plasmon lies at 8.91 eV, where that polarisation's ε₁ rises through zero and ε₂, with the free electrons' part, is 1.8.", "Up to 8 eV, the mean ε₂ of the transitions between bands has a local peak of 11 at 4.2 eV. For light polarised across c, the ε₂ of the transitions between bands is already over 1 at 0.3 eV, the lowest energy that is looked at, so no onset is given. A clear window, in which it stays under 1 just above the plasmon, is looked for only where the plasmon lies under 5 eV.", "At 633 nm, by axis, ε is −2.6 + 20i across c and 9.9 + 18i along c. Depending on the polarisation, it reflects 56% across c and 47% along c, a contrast of 9 points.", "The absorption of a small sphere of it in water has no strong, clear peak between 0.5 and 5 eV, but rises to 99 μm² per μm³ by 5 eV. The sphere's plasmon needs ε₁ near −3.5 and a small ε₂.", "From 0.50 eV to 3.04 eV, ε₁ is negative for one polarisation and positive for another, and that is the widest of several such stretches. But to count as hyperbolic it has to be larger in size than ε₂ in both, and no such range is 0.05 eV wide. Within that stretch it comes nearest at 1.10 eV, where ε is −22 + 28i across c and 12 + 16i along c.", "The remaining notes are on the crystal's structure and ground state.", "Another structure of this formula, one from Alexandria in space group R-3m, lies 41 meV per atom below the crystal."]}, "run_times": {"this_property": ["r²SCAN single point with independent-particle optics (4 atoms, 972 k-points, 78 bands, k·p interpolation between the k-points): 84 s on 4 vCPUs (Intel Xeon)."]}}